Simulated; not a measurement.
{"formula": "DyAl3", "space_group": "R-3m", "property": "electric field gradients and quadrupole couplings", "method": {"name": "r²SCAN", "program": "our DFT code", "known_error": "In our tests on 74 crystals, 83 quadrupole couplings of various elements lay typically 10% from the measured ones, and within 25% four times in five, though small ones can be far off."}, "notes": ["The gradients are for atoms at rest. Vzz is the tensor's principal value of largest size. A coupling is the size of eQVzz/h, for the isotope's tabulated quadrupole moment Q (Stone, IAEA, INDC(NDS)-0833, 2021). A site's number counts its element's sites in the structure's order.", "In our tests on five metals of lanthanides with 4f in the core, each relaxed in both codes, our DFT code's and VASP's gradients at atoms other than the lanthanide and Pt differed by up to a quarter, and small ones and their asymmetries by more.", "Any hyperfine field from the 4f moments of Dy is left out.", "The remaining notes are on the crystal's structure and ground state.", "Dy is calculated as trivalent, with its 4f electrons held in the core, so their moment and levels are left out. Its PAW file is pslibrary's, regenerated with an added f projector that was set by agreement with VASP."], "caution": "Some of these results are doubtful; see the notes after them.", "values": {"sites": {"Dy1": {"Vzz_1e21_V_per_m2": null}, "Dy2": {"Vzz_1e21_V_per_m2": null}, "Al1": {"Vzz_1e21_V_per_m2": 1.81, "asymmetry": 0.37, "Vzz_axis": "at 47° to its shortest bond (to Al)", "isotope": "27Al", "quadrupole_coupling_size_MHz": 6.4, "highest_NQR_line_MHz": 1.87}, "Al2": {"Vzz_1e21_V_per_m2": 0.61, "asymmetry": 0.57, "Vzz_axis": "at 81° to its shortest bond (to Al)", "isotope": "27Al", "quadrupole_coupling_size_MHz": 2.18, "highest_NQR_line_MHz": 0.619}}}, "structure": {"cell": {"a": 6.154, "c": 21.04}, "sites": [["Dy", "3a", 0, 0, 0], ["Dy", "6c", 0, 0, 0.218], ["Al", "9e", 0.5, 0, 0], ["Al", "18h", 0.1468, 0.8532, 0.5564]], "relaxed_in": "r²SCAN", "starting_structure": "a calculated one from the Materials Project"}, "ground_state": {"method": "r²SCAN", "program": "our DFT code", "energy_above_hull_meV_per_atom": 0, "magnetic_order_without_4f_moments": "none"}, "notes_on_the_results": {"notes": ["In 10²¹ V/m², Vzz comes out as +5.28 (asymmetry 0.00) at Dy1 and +1.1 (asymmetry 0.00) at Dy2. That isn't given as a value, since the 4f electrons are frozen as a round shell, which leaves out their own gradient.", "By Löwdin's projections, Al1's p orbital along the axis of Vzz holds 0.62 electrons, and the two across it 0.74 each on average; Al2's p orbital along the axis of Vzz holds 0.68 electrons, and the two across it 0.73 each on average. These counts move charge from anions to cations, so they compare only between sites with like neighbours, and to about 0.03 electron. In our tests an imbalance of under 0.2 electron followed the gradient poorly."]}, "run_times": {"this_property": ["Our DFT code, r²SCAN single point with electric field gradients (12 atoms, 972 k-points): 6 s on 16 vCPUs (AMD EPYC).", "Our DFT code, r²SCAN single point with electric field gradients (12 atoms, 448 k-points): 10 s on 4 vCPUs (AMD EPYC).", "Our DFT code, r²SCAN single point (12 atoms, 448 k-points): 20 s on 4 vCPUs (AMD EPYC).", "Together these used 3.6 vCPU-minutes."]}}